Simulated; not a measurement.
{"formula": "Ti6Fe5Ni", "space_group": "Cmmm", "property": "Bader charges", "method": {"name": "r²SCAN, with Bader's analysis of the density", "program": "our DFT code", "known_error": "In our tests on over 100 crystals, our DFT code's and VASP's mean charges of an element differed by 0.01 e in the median, and by about 0.3 e at most, in perchlorates, where our DFT code's match a calculation with all the electrons."}, "notes": ["A Bader charge is not an oxidation state: in a salt it's usually smaller, and in an alloy it also counts how the atoms share the space.", "Our own script averages the atoms' charges, and gives any maximum of the density on a bond between two like atoms of a non-metal or metalloid to those atoms.", "Electrons between the atoms, as in an electride, count as an atom's unless the density has a maximum there.", "The remaining notes are on the crystal's structure and ground state.", "r²SCAN puts the magnetic metals Cr, Fe and Co too low in energy beside many of their compounds, so one that has been made can seem unstable, most of all where that element is among its competing phases.", "r²SCAN can give a metal moments that are too large, or that the real one lacks, and can choose the wrong order."], "values": {"mean_charges_e": {"Ti": 1.26, "Fe": -1.25, "Ni": -1.32}, "mean_basin_volumes_Å3": {"Ti": 9.9, "Fe": 16.5, "Ni": 16.7}}, "structure": {"cell": {"a": 4.21, "b": 12.622, "c": 5.956}, "sites": [["Ti", "4k", 0, 0, 0.2446], ["Ti", "8n", 0, 0.331, 0.2486], ["Fe", "2b", 0.5, 0, 0], ["Fe", "4i", 0, 0.1666, 0], ["Fe", "4j", 0, 0.1651, 0.5], ["Ni", "2c", 0.5, 0, 0.5]], "relaxed_in": "r²SCAN", "starting_structure": "a calculated one from the Alexandria database"}, "ground_state": {"method": "r²SCAN", "program": "our DFT code", "energy_above_hull_meV_per_atom": 14, "magnetic_order": "ferrimagnetic"}, "run_times": {"this_property": ["Our DFT code, r²SCAN single point with Bader charges (12 atoms, 540 k-points, spin-polarised): 43 s on 16 vCPUs (AMD EPYC)."]}}